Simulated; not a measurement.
{"formula": "Ag2HgGeTe2S2", "space_group": "C2", "property": "orbital make-up of the electronic states", "method": {"name": "r²SCAN+rVV10, with Löwdin's projections of the states", "program": "our DFT code", "known_error": "In our tests on 61 crystals, our DFT code and VASP agreed within 0.05 eV on a centre and 1 point on a share nine times in ten, but another choice of orbitals often changes a share by 10 to 60% of itself, and typically moves a centre by 0.1 eV, or by 0.3 for an early metal's d and 0.7 for a metal's p."}, "notes": ["Our DFT code projects the states on free atoms' orbitals, made orthogonal by Löwdin's method, and our own script averages over energy, so counts and shares are approximate.", "A shell's centre is the mean energy of the middle 80% of its filled states, over all its element's atoms, and its marks are the means around their 10% and 90% points. Its count includes its share of the bonds, so a formally empty shell has one too.", "Energies are from the valence-band top, and states are counted down to −12 eV, or −17 for Hg 5d, Ge 4s, Ge 4p, Te 5s, Te 5p and S 3p. A shell may have gaps between its marks, so its centre is a mean and needn't be a level. Weight in a distant band can pull a mark far out, and the centre too.", "The shares of the highest filled and the lowest empty state are means over any states that are degenerate with them. Those within 0.3 eV can differ, since a flatter band nearby can outweigh that state.", "The rest of the states lies in shells that aren't named, such as most elements' outer s, or in no orbital, as between the atoms. Most metals' empty p shells aren't projected on, so their neighbours' counts and shares take in part of that weight.", "These states are calculated without spin–orbit coupling, which would split Hg 5d and Te 5p, and could mix or swap the make-up of the band edges.", "The remaining notes are on the crystal's structure and ground state.", "The ground state's two gaps alone don't show whether spin–orbit coupling has inverted the bands.", "r²SCAN+rVV10 puts Cu's and Ag's filled d levels too high, so such a compound's gap is typically 0.6 to 1.1 eV too narrow, and can close.", "With spin–orbit coupling a gap in r²SCAN+rVV10 is usually too narrow, unless the bands are inverted, so it needn't be nearer the real one than the gap without."], "values": {"filled_shells": {"Ag 4d": {"electrons_per_atom": 9.8, "centre_eV": -3.69, "lower_mark_eV": -4.7, "upper_mark_eV": -1.9}, "Hg 5d": {"electrons_per_atom": 10.0, "centre_eV": -6.98, "lower_mark_eV": -7.3, "upper_mark_eV": -6.1}, "Ge 4s": {"electrons_per_atom": 1.3, "centre_eV": -10.02, "lower_mark_eV": -14.2, "upper_mark_eV": -5.5}, "Ge 4p": {"electrons_per_atom": 2.3, "centre_eV": null, "lower_mark_eV": null, "upper_mark_eV": -2.1}, "Te 5s": {"electrons_per_atom": 1.8, "centre_eV": -11.24, "lower_mark_eV": -11.9, "upper_mark_eV": -5.9}, "Te 5p": {"electrons_per_atom": 4.5, "centre_eV": -2.6, "lower_mark_eV": -5.6, "upper_mark_eV": -0.5}, "S 3p": {"electrons_per_atom": 4.8, "centre_eV": -3.38, "lower_mark_eV": -6.4, "upper_mark_eV": -0.9}}, "shares_within_0.3_eV_of_the_valence_band_top_percent": {"Te 5p": 49, "S 3p": 26, "Ag 4d": 18, "Hg 5d": 1, "Ge 4p": 1, "Te 5s": 1, "the rest": 3}, "shares_within_0.3_eV_of_the_conduction_band_bottom_percent": {"Te 5p": 30, "Ge 4s": 10, "S 3p": 10, "Te 5s": 7, "Ag 4d": 6, "Hg 5d": 1, "the rest": 37}, "shares_of_the_highest_filled_state_percent": {"Te 5p": 47, "S 3p": 30, "Ag 4d": 17, "Hg 5d": 1, "Ge 4s": 1, "Te 5s": 1, "the rest": 3}, "shares_of_the_lowest_empty_state_percent": {"Te 5p": 30, "Ge 4s": 10, "Te 5s": 8, "Ag 4d": 7, "S 3p": 5, "the rest": 39}}, "structure": {"cell": {"a": 13.286, "b": 5.929, "c": 5.912, "beta": 114.69}, "sites": [["Ag", "4c", 0.245, 0, 0.3191], ["Hg", "2a", 0, 0.4226, 0], ["Ge", "2b", 0, 0.9197, 0.5], ["Te", "4c", 0.139, 0.1829, 0.8427], ["S", "4c", 0.1063, 0.7268, 0.3582]], "relaxed_in": "r²SCAN+rVV10", "starting_structure": "a calculated one from the Open Quantum Materials Database"}, "ground_state": {"method": "r²SCAN+rVV10", "program": "our DFT code", "energy_above_hull_meV_per_atom": 47, "magnetic_order": "none"}, "notes_on_the_results": {"notes": ["Part of Ge 4p lies far down, among the s bands, which pull its lower mark down to −12.9 eV, and can pull its centre too, which comes out at −5.79 eV, so neither is given as a value."]}, "run_times": {"this_property": ["Our DFT code, r²SCAN+rVV10 single point with density of states (8 atoms, 6×6×6 k-mesh, 11×11×11 k-mesh for the density of states): 53 s on 16 vCPUs (AMD EPYC)."]}}